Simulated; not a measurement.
{"formula": "Zr3Ga2", "space_group": "P4/mbm", "property": "magnetic ground state among collinear orders", "method": {"name": "r²SCAN", "program": "dft", "known_error": "On metals with no moment on V to Ni or in an f shell in our tests, it told rightly whether a magnet has a net moment or is an antiferromagnet in 4 of 7, gave moments to 7 of 18 that have no magnetic order, and made weak magnets' moments several times too large."}, "notes": ["The moments are spins alone, and a site's is that within a sphere whose radius is about 0.4 of its atom's shortest bond.", "A label such as Zr1 counts that element's sites, in the structure's order.", "r²SCAN can give a metal moments that are too large, or that the real one lacks, and can choose the wrong order."], "caution": "Some of these results are doubtful; see the notes after them.", "structure": {"cell": {"a": 7.326, "c": 3.725}, "sites": [["Zr", "2a", 0, 0, 0], ["Zr", "4h", 0.1768, 0.6768, 0.5], ["Ga", "4g", 0.3779, 0.8779, 0]], "relaxed_in": "r²SCAN", "starting_structure": "a measured one from the Crystallography Open Database"}, "values": {"magnetic_order": "antiferromagnetic", "kind_of_order_is_decided_in_this_method": true, "net_moment_μB_per_formula_unit": 0.0, "site_moments_μB": {"Zr1": [0.57, -0.57]}, "list_of_orders": [{"order": "the ground state's order (spins opposed in all of the Zr1–Zr1 pairs at 3.71 Å and none at 5.18 Å)", "energy_meV_per_magnetic_atom": -29}, {"order": "parallel spins (0.2 μB on Zr)", "energy_meV_per_magnetic_atom": 0}, {"order": "spins opposed in all of the Zr1–Zr1 pairs at 3.71 Å and half at 5.18 Å (0.3 μB on Zr)", "energy_meV_per_magnetic_atom": 5.2}, {"order": "spins opposed in none of the Zr1–Zr1 pairs at 3.71 Å and half at 5.18 Å (0.2 μB on Zr)", "energy_meV_per_magnetic_atom": 7.5}]}, "ground_state": {"method": "r²SCAN", "program": "dft", "energy_above_hull_meV_per_atom": 0}, "notes_on_the_results": {"notes": ["By their coarse meshes of k-points, the list's energies can be several meV off.", "Spins are opposed in all of the Zr1–Zr1 pairs at 3.73 Å and in none at 5.18 Å. The spins form alternating (001) layers, 3.7 Å apart.", "This is the lowest state found from ten collinear starts. The list's distances and energies, per magnetic atom, are from rougher runs with fewer k-points, on the structure relaxed from parallel spins. With the two compared states relaxed and with the full k-points, this state lies 34 meV per magnetic atom below parallel spins. The list leaves out further states, from +9.3 up. The atoms that count as magnetic here are 1/3 of the Zr."]}}